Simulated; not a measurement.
{"formula": "SrCaAgGa", "space_group": "F-43m", "property": "band gap", "method": {"name": "HSE06, without phonons or spin–orbit coupling", "program": "dft", "known_error": "In our tests HSE06 closed several narrow gaps, of up to 0.3 eV, and an optical one of 0.75 eV. A zero can also be false where the real crystal has a lower symmetry."}, "values": {"band_gap_eV": 0.0}, "structure": {"cell": {"a": 7.569}, "sites": [["Sr", "4a", 0, 0, 0], ["Ca", "4b", 0.5, 0.5, 0.5], ["Ag", "4c", 0.25, 0.25, 0.25], ["Ga", "4d", 0.75, 0.75, 0.75]], "relaxed_in": "r²SCAN", "starting_structure": "a calculated one from the Alexandria database"}, "ground_state": {"method": "r²SCAN", "program": "dft", "energy_above_hull_meV_per_atom": 92, "band_gap_eV": 0.0, "magnetic_order": "none"}, "run_times": {"this_property": ["HSE06 single point with band energies (4 atoms, 5×5×5 k-mesh, bands at 5 k-points): 14 s on 16 vCPUs (Intel Xeon)."]}}